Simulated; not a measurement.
{"material": "amorphous SiO₂/largely crystalline HfO₂ with an oxide layer of 75% Sc and 25% Nb", "family": "dipole layers between amorphous silica and largely crystalline hafnia", "design": {"dopant": "Sc", "codopant": "Nb", "share": 25}, "added_cations_1e14_per_cm2": {"Nb": 1.81, "Sc": 5.44}, "method": "Learned potentials made this structure. NEP89 quenched the two films, and PET-MAD relaxed them, and then, with every mass set to 25 u, melted the middle of the stack at 5000 K, held it at 3200 K for 4.5 ps, cooled it to 1400 K in 9 ps and then to 100 K, and relaxed it. r²SCAN at 500 eV (PAW, Γ point, dipole correction) then relaxed it for up to 12 steps, towards 0.12 eV/Å. Atoms tagged 0 stayed where the potentials put them, and those tagged 2 moved as one body. The undoped stacks' and crystalline oxides' values were calculated beforehand in the DFT code, with the same PAW files. A threshold shift is the vacuum step of a blank, which is the same stack with a layer of HfO₂, less this stack's.", "check_against_measurements": "This method missed its check: for six elements, differences between mean shifts were 0.32 V off, where 0.25 was allowed and predicting no change gives 0.44. That supports a large change's direction, and not its size. The other quantities are unchecked. No measured shift was compared for Nb. Measured with Sc alone, in other stacks: −0.05 V for a whole film of its oxide, with fixed charge taken out (Adachi et al., ECS Transactions 11(4), 157, 2007).", "limits": "There is no silicon channel, gate metal or fixed charge, and the layer was put at the interface by hand. The potentials have no explicit long-range electrostatics. PET-MAD's energies favour large dipoles more than r²SCAN's do, so it probably exaggerates differences between layers. The slab's free faces can set its gap. The melt's height is fixed by an assumed volume for each oxide, which the added thickness mostly repeats.", "note": "This is one small glass. Its step scatters from glass to glass by 0.6 to 1.2 V, depending on the layer, so only the mean of many is a prediction. A state's shares are as the DFT code divides it among the atoms, and another division would give other shares.", "zero_of_the_shifts": "The blank only adds HfO₂ to HfO₂, which should shift nothing, yet its vacuum step lies 0.26 ± 0.05 V from that of the stack with no layer, for an unknown cause. So the zero of these shifts is unsure by about that much, and those from the blank were mostly more negative than the measured ones. This layer's mean shift is negative from the blank and positive from the stack with no layer, so the calculation doesn't show which way it moves a threshold.", "threshold_shift_of_all_cells_V": {"mean": -0.209, "standard_error": 0.058, "cells": 128, "mean_from_the_stack_with_no_layer": 0.055}, "r2SCAN": {"vacuum_step_hafnia_less_silica_eV": -0.789, "slab_gap_eV": 3.881, "highest_filled_state_shares": {"O": 0.95, "Si": 0.0, "Hf": 0.04, "Nb": 0.0, "Sc": 0.01}, "lowest_empty_state_shares": {"O": 0.31, "Si": 0.01, "Hf": 0.1, "Nb": 0.36, "Sc": 0.22}, "threshold_shift_V": -0.888, "largest_force_left_eV_per_angstrom": 0.345, "dopants": {"Nb": {"effective_coordination_number": 4.3, "oxygen_bond_angstrom": 1.893, "share_of_its_oxygens_on_Si": 0.22, "share_of_its_oxygens_on_Hf": 0.67}, "Sc": {"effective_coordination_number": 4.98, "oxygen_bond_angstrom": 2.068, "share_of_its_oxygens_on_Si": 0.31, "share_of_its_oxygens_on_Hf": 0.69}}, "Si_O_Si_bridges": 43, "oxygens_on_one_Si": 10, "O_O_bonds": 0}, "structure_from_the_learned_potentials": {"cell_angstrom": [10.5, 10.5, 29.0], "elements": "O O O O Si O O Si Si Si O O Si O O O O Si Si O O O O O Si Si O Si O O O O O Si Si Si O Si Si Si Si O O O O O O Si O O O O O O O O O O Si Si Si O O Si O O Si O O O Si O O O Hf O O Hf O O O Hf O O Hf O Hf Hf O O O O Hf Hf Hf O O O Hf Hf O O O O O O O Hf Hf Hf Hf O O Hf Hf O O O O Hf O O Hf Hf O Hf O Hf O O O Hf O O O O O O Hf O O O O O O O O O O O O Nb Nb O Sc O Sc O Sc Sc O Sc O O Sc O", "tags": "0100101111100111011011101001101010000000011100100110101000010000011011102121121212222122211211122112222222111111122211111211211212121212222212111111111111111111111111", "positions_angstrom": [[6.782, 2.084, 7.541], [8.608, 9.998, 13.515], [2.41, 1.189, 8.339], [6.141, 0.869, 5.302], [9.063, 8.547, 12.817], [6.708, 7.78, 6.57], [4.73, 8.91, 14.429], [9.116, 2.36, 11.14], [9.95, 4.859, 9.755], [4.502, 9.236, 12.868], [2.457, 3.57, 12.288], [4.824, 8.987, 5.422], [7.979, 6.825, 6.988], [4.626, 2.06, 11.804], [4.679, 5.954, 10.132], [0.786, 4.696, 10.662], [10.348, 5.186, 8.223], [2.663, 0.35, 9.706], [8.354, 7.446, 9.985], [9.706, 1.882, 7.944], [2.262, 1.5, 10.785], [5.711, 10.373, 12.356], [9.12, 6.095, 10.378], [5.014, 4.557, 7.738], [5.217, 0.752, 11.034], [10.426, 5.354, 6.608], [1.465, 5.712, 6.156], [0.872, 3.999, 12.145], [2.015, 9.397, 9.45], [2.702, 5.34, 8.434], [9.013, 3.556, 10.024], [10.083, 3.88, 6.051], [10.381, 2.714, 12.095], [9.359, 0.531, 8.778], [7.016, 2.098, 5.928], [4.957, 0.007, 6.03], [5.346, 5.989, 5.48], [6.513, 0.741, 8.398], [1.21, 9.049, 8.062], [5.143, 7.518, 6.09], [9.977, 2.309, 6.397], [6.775, 7.325, 10.323], [7.78, 2.232, 12.043], [7.968, 7.482, 13.5], [9.336, 6.486, 6.113], [7.905, 10.429, 8.417], [4.168, 10.439, 10.143], [2.366, 6.455, 7.307], [0.948, 1.643, 6.062], [3.949, 1.765, 18.003], [6.31, 1.162, 9.944], [7.331, 5.355, 7.177], [8.871, 8.52, 11.155], [8.602, 1.874, 5.588], [3.804, 3.539, 9.889], [1.222, 7.476, 7.852], [6.362, 3.542, 5.528], [3.753, 7.246, 6.953], [2.174, 0.802, 6.742], [5.561, 6.754, 11.218], [5.979, 4.816, 6.458], [10.334, 9.829, 8.337], [5.356, 10.391, 7.627], [4.13, 4.898, 9.055], [1.809, 9.721, 6.714], [4.729, 7.964, 11.892], [3.258, 2.74, 11.178], [3.577, 0.885, 5.922], [9.433, 0.969, 10.333], [5.99, 5.802, 12.494], [9.312, 0.419, 14.735], [8.545, 7.534, 8.308], [7.699, 5.529, 21.872], [2.708, 4.214, 19.246], [2.447, 6.648, 22.169], [2.432, 6.92, 20.046], [7.864, 4.516, 17.813], [9.449, 1.397, 22.17], [0.746, 1.685, 18.137], [7.697, 8.055, 21.68], [5.559, 4.047, 16.996], [4.197, 4.064, 23.269], [4.189, 2.808, 21.685], [5.947, 8.021, 23.631], [2.447, 1.399, 22.17], [9.48, 9.455, 19.728], [5.949, 6.647, 22.163], [4.196, 9.314, 23.266], [2.45, 5.214, 23.698], [9.414, 1.678, 20.017], [7.651, 4.715, 14.921], [0.694, 8.055, 21.682], [9.449, 0.4, 18.309], [2.372, 0.433, 18.453], [4.28, 3.034, 19.637], [5.95, 5.213, 23.692], [0.695, 2.805, 21.687], [7.58, 10.009, 18.149], [5.789, 0.28, 18.306], [5.948, 1.397, 22.168], [9.448, 2.77, 23.64], [2.445, 8.021, 23.638], [5.947, 10.461, 23.695], [2.448, 10.463, 23.696], [4.197, 0.282, 21.876], [7.697, 2.805, 21.684], [2.485, 6.559, 15.746], [2.282, 5.497, 17.594], [7.886, 3.146, 19.545], [0.739, 3.189, 19.477], [4.123, 8.088, 19.557], [4.188, 6.76, 17.835], [7.659, 7.029, 18.083], [0.697, 9.31, 23.267], [7.698, 9.309, 23.265], [9.448, 10.46, 23.697], [3.028, 3.966, 16.431], [5.704, 9.348, 19.738], [5.965, 4.193, 19.613], [7.265, 3.105, 16.298], [9.578, 6.92, 19.993], [7.698, 0.28, 21.878], [3.87, 8.017, 16.026], [6.136, 5.734, 18.201], [9.447, 8.018, 23.635], [0.715, 8.26, 19.638], [2.529, 9.484, 19.805], [7.699, 4.063, 23.265], [8.224, 2.075, 17.818], [9.446, 5.212, 23.694], [0.749, 9.706, 18.019], [0.698, 4.062, 23.271], [5.789, 6.796, 19.972], [5.946, 2.772, 23.636], [0.84, 7.126, 17.955], [0.698, 0.278, 21.877], [0.7, 5.527, 21.878], [2.446, 2.772, 23.642], [9.45, 6.646, 22.165], [4.189, 8.057, 21.682], [3.225, 1.363, 15.261], [4.197, 5.531, 21.877], [5.957, 1.618, 19.869], [10.017, 6.822, 15.814], [0.278, 0.82, 14.268], [5.963, 1.478, 16.619], [9.502, 4.25, 19.803], [9.464, 10.136, 16.174], [2.474, 1.718, 20.065], [5.666, 6.727, 15.529], [4.09, 9.479, 17.624], [4.289, 2.635, 16.042], [6.82, 6.161, 14.204], [0.571, 4.517, 17.871], [0.306, 8.525, 16.399], [0.035, 8.157, 13.335], [7.667, 8.406, 19.583], [5.635, 2.867, 14.602], [0.753, 6.545, 14.372], [2.07, 0.095, 14.241], [0.511, 4.957, 13.35], [6.734, 1.585, 13.483], [2.102, 9.084, 15.568], [3.085, 9.932, 12.678], [9.484, 5.842, 18.254], [8.209, 1.651, 14.903]]}, "structure_after_r2SCAN": {"cell_angstrom": [10.5, 10.5, 29.0], "elements": "O O O O Si O O Si Si Si O O Si O O O O Si Si O O O O O Si Si O Si O O O O O Si Si Si O Si Si Si Si O O O O O O Si O O O O O O O O O O Si Si Si O O Si O O Si O O O Si O O O Hf O O Hf O O O Hf O O Hf O Hf Hf O O O O Hf Hf Hf O O O Hf Hf O O O O O O O Hf Hf Hf Hf O O Hf Hf O O O O Hf O O Hf Hf O Hf O Hf O O O Hf O O O O O O Hf O O O O O O O O O O O O Nb Nb O Sc O Sc O Sc Sc O Sc O O Sc O", "tags": "0100101111100111011011101001101010000000011100100110101000010000011011102121121212222122211211122112222222111111122211111211211212121212222212111111111111111111111111", "positions_angstrom": [[6.782, 2.084, 7.541], [8.798, 10.156, 13.215], [2.41, 1.189, 8.339], [6.141, 0.869, 5.302], [9.274, 8.678, 12.661], [6.708, 7.78, 6.57], [5.159, 8.691, 14.102], [8.985, 2.377, 11.09], [9.921, 4.831, 9.735], [4.696, 9.19, 12.648], [2.386, 3.502, 12.289], [4.824, 8.987, 5.422], [7.979, 6.825, 6.988], [4.593, 2.064, 11.816], [4.812, 5.947, 10.028], [0.776, 4.623, 10.605], [10.348, 5.186, 8.223], [2.688, 0.34, 9.694], [8.467, 7.478, 9.96], [9.706, 1.882, 7.944], [2.253, 1.458, 10.799], [5.83, 10.392, 12.222], [9.153, 6.092, 10.386], [5.014, 4.557, 7.738], [5.26, 0.825, 10.992], [10.426, 5.354, 6.608], [1.465, 5.712, 6.156], [0.807, 3.95, 12.098], [2.04, 9.389, 9.438], [2.702, 5.34, 8.434], [8.92, 3.571, 9.964], [10.083, 3.88, 6.051], [10.241, 2.749, 12.039], [9.359, 0.531, 8.778], [7.016, 2.098, 5.928], [4.957, 0.007, 6.03], [5.346, 5.989, 5.48], [6.513, 0.741, 8.398], [1.21, 9.049, 8.062], [5.143, 7.518, 6.09], [9.977, 2.309, 6.397], [6.893, 7.45, 10.303], [7.645, 2.213, 11.962], [8.172, 7.618, 13.287], [9.336, 6.486, 6.113], [7.905, 10.429, 8.417], [4.214, 10.506, 10.09], [2.366, 6.455, 7.307], [0.948, 1.643, 6.062], [4.296, 2.012, 17.444], [6.308, 1.276, 9.891], [7.331, 5.355, 7.177], [9.134, 8.57, 11.006], [8.602, 1.874, 5.588], [3.772, 3.557, 9.906], [1.222, 7.476, 7.852], [6.362, 3.542, 5.528], [3.753, 7.246, 6.953], [2.174, 0.802, 6.742], [5.669, 6.784, 11.093], [5.979, 4.816, 6.458], [10.334, 9.829, 8.337], [5.356, 10.391, 7.627], [4.13, 4.898, 9.055], [1.809, 9.721, 6.714], [4.746, 7.989, 11.599], [3.226, 2.729, 11.168], [3.577, 0.885, 5.922], [9.389, 0.987, 10.319], [6.108, 5.89, 12.378], [9.535, 0.647, 14.326], [8.545, 7.534, 8.308], [8.049, 5.805, 21.302], [3.063, 4.466, 18.801], [2.797, 6.924, 21.598], [2.771, 7.144, 19.403], [8.158, 4.766, 17.244], [9.799, 1.672, 21.599], [1.047, 1.978, 17.536], [8.047, 8.331, 21.109], [5.84, 3.907, 16.954], [4.547, 4.34, 22.698], [4.539, 3.083, 21.115], [6.298, 8.296, 23.061], [2.797, 1.675, 21.6], [9.774, 9.776, 19.263], [6.299, 6.922, 21.593], [4.547, 9.589, 22.696], [2.8, 5.49, 23.128], [9.769, 1.99, 19.444], [8.159, 4.818, 14.465], [1.044, 8.33, 21.112], [9.742, 0.651, 17.818], [2.689, 0.713, 17.878], [4.722, 3.352, 19.032], [6.301, 5.488, 23.122], [1.046, 3.081, 21.117], [7.934, 10.161, 17.565], [6.243, 0.64, 17.676], [6.299, 1.673, 21.598], [9.798, 3.045, 23.07], [2.795, 8.297, 23.068], [6.298, 10.737, 23.125], [2.799, 10.739, 23.126], [4.547, 0.558, 21.306], [8.047, 3.08, 21.114], [2.55, 6.98, 15.378], [2.585, 5.949, 17.428], [8.169, 3.47, 19.049], [1.051, 3.43, 18.934], [4.492, 8.486, 19.03], [4.492, 7.12, 17.366], [7.987, 7.276, 17.597], [1.048, 9.586, 22.697], [8.048, 9.585, 22.695], [9.799, 10.735, 23.126], [3.451, 4.528, 16.035], [6.047, 9.75, 19.162], [6.352, 4.595, 19.25], [7.534, 3.336, 15.849], [9.913, 7.22, 19.44], [8.049, 0.556, 21.308], [4.021, 8.342, 15.684], [6.459, 6.052, 17.681], [9.797, 8.294, 23.064], [0.997, 8.601, 19.119], [2.834, 9.764, 19.25], [8.05, 4.339, 22.694], [8.223, 2.19, 17.398], [9.797, 5.488, 23.124], [1.01, 9.999, 17.518], [1.048, 4.337, 22.701], [6.146, 7.182, 19.414], [6.297, 3.048, 23.066], [1.165, 7.487, 17.474], [1.048, 0.554, 21.307], [1.05, 5.803, 21.308], [2.797, 3.047, 23.071], [9.8, 6.922, 21.595], [4.539, 8.333, 21.112], [3.388, 1.82, 14.832], [4.547, 5.807, 21.307], [6.305, 1.94, 19.316], [10.126, 6.965, 15.64], [0.484, 1.044, 13.823], [6.179, 1.468, 15.708], [9.812, 4.522, 19.238], [9.763, 10.36, 15.733], [2.788, 1.965, 19.477], [6.168, 6.539, 15.501], [4.446, 9.801, 17.142], [4.483, 3.072, 15.624], [7.131, 6.208, 13.98], [0.942, 4.844, 17.406], [0.625, 8.774, 15.889], [0.225, 8.324, 13.31], [7.967, 8.68, 19.052], [5.897, 3.447, 14.298], [0.826, 6.55, 14.198], [2.301, 0.485, 13.882], [0.47, 4.939, 13.278], [6.671, 1.65, 13.545], [2.465, 9.603, 15.331], [3.28, 9.878, 12.584], [9.789, 6.143, 17.654], [8.474, 1.883, 14.55]]}, "run_times": ["melt and quench of 2 cells with the learned potential PET-MAD, 64 runs (166 atoms): 2,977 to 4,756 s each on 4 vCPUs (AMD EPYC, Intel Xeon).", "r²SCAN relaxation, 128 runs (166 atoms): 106 to 1,069 s each on 16 vCPUs (AMD EPYC, Intel Xeon).", "HSE06 single point, 4 runs (166 atoms): 467 to 502 s each on 16 vCPUs (AMD EPYC)."]}